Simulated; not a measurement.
{"formula": "VN3S2Cl2", "space_group": "P-1", "property": "spin–orbit splittings at the band edges", "method": {"name": "r²SCAN with spin–orbit coupling", "program": "dft", "known_error": "In our tests on 11 semiconductors with no atom heavier than tellurium, r²SCAN's split-off energies were typically 5% under the measured ones (in Carrier and Wei, arXiv:cond-mat/0403409), while its gaps are usually too narrow, and its spin splittings have had only one test against measurement (Sakano et al., arXiv:1205.3005)."}, "notes": ["The bands, and so the gap, were made self-consistent with spin–orbit coupling, with no atom moved.", "The crystal has an inversion, which with time reversal keeps every level twofold, so no band's spins are split.", "Coordinates of k are in the reciprocal axes of the conventional cell."], "caution": "The crystal's structure or ground state is in some doubt; see the notes after the results.", "values": {"r²SCAN_gap_without_the_coupling_eV": 0.91, "r²SCAN_gap_with_the_coupling_eV": 0.91, "valence_top_at": "near k = (−0.23, 0.54, 0.19)", "conduction_bottom_at": "near k = (−0.52, 0.29, 0.31)", "valence_spin_splitting_meV": 0, "valence_spin_splitting_coefficient_α_eV_Å": 0, "conduction_spin_splitting_meV": 0, "conduction_spin_splitting_coefficient_α_eV_Å": 0}, "structure": {"cell": {"a": 5.635, "b": 7.306, "c": 7.791, "alpha": 91.24, "beta": 98.18, "gamma": 108.22}, "sites": [["V", "2i", 0.249, 0.0131, 0.1384], ["N", "2i", 0.0619, 0.3633, 0.6415], ["N", "2i", 0.0808, 0.1273, 0.891], ["N", "2i", 0.3506, 0.905, 0.3154], ["S", "2i", 0.2329, 0.307, 0.7961], ["S", "2i", 0.2329, 0.7333, 0.4293], ["Cl", "2i", 0.2602, 0.2908, 0.2748], ["Cl", "2i", 0.3339, 0.7932, 0.9363]], "relaxed_in": "r²SCAN+rVV10", "starting_structure": "a calculated one from the Materials Project"}, "ground_state": {"method": "r²SCAN+rVV10", "program": "dft", "energy_above_hull_meV_per_atom": 325, "magnetic_order": "none"}, "notes_on_the_results": {"notes": ["Without the coupling, neither edge is a threefold level that lies clear of the other bands, so no split-off energy is given.", "The remaining notes are on the crystal's structure and ground state.", "Started from a learned potential's guess instead, DFT relaxes the crystal into another form, with space group P-1 and 18.10 Å³ per atom, which is 3 meV per atom lower.", "At its size, the gap in r²SCAN+rVV10 is typically 20 to 40% too narrow, by our tests, and can be under half the real one."]}, "run_times": {"this_property": ["r²SCAN single point (16 atoms, 36 k-points): 14 s on 4 vCPUs (Intel Xeon).", "r²SCAN single point (16 atoms, 140 k-points): 10 s on 16 vCPUs (Intel Xeon).", "r²SCAN single point with band energies, 2 runs (16 atoms, 80 k-points): 10 s (bands at 62 k-points) and 21 s (bands at 246 k-points) on 16 vCPUs (Intel Xeon).", "r²SCAN+SOC single point with band energies (16 atoms, 60 k-points, with a search for the band edges over many further k-points): 29 s on 16 vCPUs (Intel Xeon).", "Together these used 20 vCPU-minutes."]}}